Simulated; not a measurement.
{"formula": "GeAs", "space_group": "R-3m", "property": "Bader charges", "method": {"name": "r²SCAN+rVV10, with Bader's analysis of the density", "program": "our DFT code", "known_error": "In our tests on over 100 crystals, our DFT code's and VASP's mean charges of an element differed by 0.01 e in the median, and by about 0.3 e at most, in perchlorates, where our DFT code's match a calculation with all the electrons."}, "notes": ["A Bader charge is not an oxidation state: in a salt it's usually smaller, and in an alloy it also counts how the atoms share the space.", "Our own script averages the atoms' charges, and gives any maximum of the density on a bond between two like atoms of a non-metal or metalloid to those atoms.", "Electrons between the atoms, as in an electride, count as an atom's unless the density has a maximum there."], "values": {"mean_charges_e": {"Ge": 0.33, "As": -0.33}, "mean_basin_volumes_Å3": {"Ge": 19.9, "As": 28.2}}, "structure": {"cell": {"a": 3.774, "c": 23.415}, "sites": [["Ge", "6c", 0, 0, 0.052], ["As", "6c", 0, 0, 0.2336]], "relaxed_in": "r²SCAN+rVV10", "starting_structure": "a calculated one from the Alexandria database"}, "ground_state": {"method": "r²SCAN+rVV10", "program": "our DFT code", "energy_above_hull_meV_per_atom": 31, "magnetic_order": "none"}, "notes_on_the_results": {"notes": ["The remaining notes are on the crystal's structure and ground state.", "The crystal lies 31 meV per atom above another structure of this formula, one from the Materials Project in space group C2/m."]}, "run_times": {"this_property": ["Our DFT code, r²SCAN+rVV10 single point with Bader charges (4 atoms, 2,700 k-points): 36 s on 4 vCPUs (Intel Xeon)."]}}